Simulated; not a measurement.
{"material": "amorphous Sn₀.₆Nb₀.₄O₁.₃₄N₀.₅₇ on Si", "family": "amorphous insulators on silicon, germanium and other cubic channels", "design": {"channel": "Si", "host": "Sn", "guest": "Nb", "share": 0.4, "nitrogen": 0.3}, "what": "one periodic stack of amorphous Sn₀.₆Nb₀.₄O₁.₃₄N₀.₅₇ and Si(001), with two interfaces", "formula": "Nb17Sn25N29O65Si88", "method": "A stack is periodic, with two abrupt interfaces on Si(001), and has no native oxide, interlayer, hydrogen or fixed charge. The insulator has just enough extra anions to take the electrons of the faces' cut bonds. The insulator was melted and quenched between the faces by the learned potential PET-MAD, with every mass set to 25 u, under restraints that keep the channel whole, its back bonds free of anions, the anions apart and the film unpolarised. Then r²SCAN relaxed it for up to about eight steps at one k-point, with the channel's inner planes held, and lined up the two sides by the potentials at their atoms. The insulator's edges are medians over 5 cells of the glass alone, which PET-MAD quenched and r²SCAN relaxed. They are from PBE0 with 1/ε∞ of exact exchange, in one snapshot of PET-MAD's zero-point and 300 K vibrations. The channel's edges are HSE06's at r²SCAN's lattice, with the valence edge raised as spin–orbit coupling raises r²SCAN's. The code is our DFT code, but for the channel's lattice and spin–orbit shift and the glass's ε∞, which are VASP's.", "check_against_measurements": {"summary": "This method failed its check, against internal photoemission from one group on 12 channels and photoemission from seven groups on silicon. Between channels, a change in the insulator's conduction edge over the channel's valence edge was 0.68 eV off (root mean square), where 0.5 was allowed and predicting no change gives 0.70. A change of insulator was 0.69 eV off for electrons, against 0.64, and 0.87 for holes, against 0.92. Without silica, both were about twice as far off as predicting no change. Against internal photoemission, the conduction edges of insulators other than silica lay 0.5 eV too low on silicon, on average, and 0.5 eV too high on germanium. Barriers for holes were 0.7 eV too high on average, and Al₂O₃'s and HfO₂'s on silicon 0.9 to 2.3 eV too high. Nine of the alloy channels weren't compared, SiGe among them. The channel's gap, which the barrier for electrons subtracts, is unchecked, as are the density, the permittivity and the bonds.", "properties": {}}, "caveats": ["The potential feels no long-range field, and it sets where the ions near the interface end up, and so the interface's dipole. Melting eight pairs again in r²SCAN moved their mean barriers by up to 0.7 eV, and the standard errors leave that out.", "A stack has a gap if r²SCAN gives it over 0.3 eV at its one k-point. The others are averaged in, and the mean is unsound if they are the majority.", "By our own rule, a cell is partly crystallised if its cations' strongest Bragg peak is over half a perfect crystal's. Glassy ones have 0.15 to 0.4 of it, and some lie between.", "The hybrid's gaps of these glasses can miss those of real films by about 2 eV either way. Silica's is 9.9 eV against a measured 8.9 (Afanas'ev and Stesmans, 2000)."], "this_stack": {"electron_barrier_ev": null, "hole_barrier_ev": null, "r2scan_gap_at_one_k_point_ev": 0.056}, "mean_of_all_stacks": {"electron_barrier_ev": null, "hole_barrier_ev": null, "percent_with_a_gap": 30.0}, "partly_crystallised": false, "strongest_bragg_peak_of_the_cations": 0.235, "mean_atom_of_the_channel_faces": {"bonds_to_insulator_anions": 2.062, "bonds_to_insulator_cations": 0.125, "bonds_along_the_face": 0.0, "share_with_under_four_bonds": 0.0}, "largest_force_left_ev_angstrom": 0.066, "quench_ps": 13.8, "structure_from_learned_potential": {"lattice_angstrom": [[10.88, 0.0, 0.0], [0.0, 10.88, 0.0], [0.0, 0.0, 32.623]], "sites_fractional": [["Si", 0.9813, 0.9746, 0.4226], ["Si", 0.2703, 0.2902, 0.4172], ["Si", 0.0171, 0.5313, 0.4169], ["Si", 0.2348, 0.7284, 0.416], ["Si", 0.5167, 0.0205, 0.4226], ["Si", 0.7188, 0.2291, 0.4191], ["Si", 0.4966, 0.4793, 0.4122], ["Si", 0.7756, 0.7599, 0.4158], ["Si", 0.1196, 0.3807, 0.3753], ["Si", 0.373, 0.1278, 0.3789], ["Si", 0.1237, 0.8747, 0.3763], ["Si", 0.3799, 0.625, 0.3743], ["Si", 0.6235, 0.3605, 0.3704], ["Si", 0.8741, 0.1233, 0.3799], ["Si", 0.6221, 0.8742, 0.3792], ["Si", 0.8785, 0.6269, 0.3709], ["Si", 0.9967, 0.248, 0.3357], ["Si", 0.25, 0.0015, 0.3357], ["Si", 0.0033, 0.7537, 0.332], ["Si", 0.2498, 0.5012, 0.3335], ["Si", 0.4924, 0.2426, 0.3318], ["Si", 0.7494, 0.9997, 0.336], ["Si", 0.5021, 0.7532, 0.3343], ["Si", 0.7494, 0.4966, 0.3332], ["Si", 0.125, 0.125, 0.2918], ["Si", 0.375, 0.375, 0.2918], ["Si", 0.125, 0.625, 0.2918], ["Si", 0.375, 0.875, 0.2918], ["Si", 0.625, 0.125, 0.2918], ["Si", 0.875, 0.375, 0.2918], ["Si", 0.625, 0.625, 0.2918], ["Si", 0.875, 0.875, 0.2918], ["Si", 0.0, 0.0, 0.2501], ["Si", 0.25, 0.25, 0.2501], ["Si", 0.0, 0.5, 0.2501], ["Si", 0.25, 0.75, 0.2501], ["Si", 0.5, 0.0, 0.2501], ["Si", 0.75, 0.25, 0.2501], ["Si", 0.5, 0.5, 0.2501], ["Si", 0.75, 0.75, 0.2501], ["Si", 0.125, 0.375, 0.2084], ["Si", 0.375, 0.125, 0.2084], ["Si", 0.125, 0.875, 0.2084], ["Si", 0.375, 0.625, 0.2084], ["Si", 0.625, 0.375, 0.2084], ["Si", 0.875, 0.125, 0.2084], ["Si", 0.625, 0.875, 0.2084], ["Si", 0.875, 0.625, 0.2084], ["Si", 0.0, 0.25, 0.1667], ["Si", 0.25, 0.0, 0.1667], ["Si", 0.0, 0.75, 0.1667], ["Si", 0.25, 0.5, 0.1667], ["Si", 0.5, 0.25, 0.1667], ["Si", 0.75, 0.0, 0.1667], ["Si", 0.5, 0.75, 0.1667], ["Si", 0.75, 0.5, 0.1667], ["Si", 0.125, 0.125, 0.1251], ["Si", 0.375, 0.375, 0.1251], ["Si", 0.125, 0.625, 0.1251], ["Si", 0.375, 0.875, 0.1251], ["Si", 0.625, 0.125, 0.1251], ["Si", 0.875, 0.375, 0.1251], ["Si", 0.625, 0.625, 0.1251], ["Si", 0.875, 0.875, 0.1251], ["Si", 0.9947, 0.0029, 0.081], ["Si", 0.2465, 0.2525, 0.0824], ["Si", 0.0044, 0.494, 0.0824], ["Si", 0.2515, 0.7505, 0.0819], ["Si", 0.4991, 0.0007, 0.0825], ["Si", 0.7501, 0.2469, 0.0808], ["Si", 0.4958, 0.4981, 0.0824], ["Si", 0.7563, 0.7471, 0.0837], ["Si", 0.1203, 0.3681, 0.0366], ["Si", 0.3694, 0.1259, 0.0417], ["Si", 0.1298, 0.8824, 0.0418], ["Si", 0.3721, 0.6231, 0.0381], ["Si", 0.6078, 0.3581, 0.0407], ["Si", 0.8673, 0.1206, 0.0342], ["Si", 0.6342, 0.8773, 0.0435], ["Si", 0.8825, 0.6206, 0.0419], ["Si", 0.0197, 0.2161, 0.9917], ["Si", 0.229, 0.0281, 0.996], ["Si", 0.0176, 0.7472, 0.0012], ["Si", 0.2741, 0.4694, 0.9959], ["Si", 0.4807, 0.2334, 0.9911], ["Si", 0.7176, 0.0088, 0.9911], ["Si", 0.5289, 0.7359, 0.0034], ["Si", 0.7175, 0.5148, 0.009], ["N", 0.1377, 0.6197, 0.4344], ["N", 0.0264, 0.1844, 0.7535], ["Sn", 0.4564, 0.5059, 0.8272], ["Sn", 0.9544, 0.9057, 0.5227], ["O", 0.454, 0.2225, 0.9388], ["O", 0.0292, 0.0049, 0.4675], ["O", 0.9174, 0.7383, 0.5914], ["N", 0.9419, 0.5147, 0.4633], ["Sn", 0.3098, 0.6742, 0.7551], ["O", 0.6452, 0.4795, 0.8071], ["O", 0.9499, 0.5257, 0.5494], ["Sn", 0.1257, 0.6202, 0.9191], ["O", 0.518, 0.9654, 0.8873], ["O", 0.3241, 0.395, 0.7906], ["N", 0.5307, 0.4289, 0.6931], ["N", 0.4798, 0.7015, 0.6255], ["O", 0.3234, 0.9788, 0.959], ["N", 0.7503, 0.5373, 0.6235], ["O", 0.2681, 0.6371, 0.6981], ["O", 0.0498, 0.4403, 0.7804], ["Nb", 0.581, 0.3675, 0.5497], ["O", 0.5925, 0.2151, 0.792], ["Sn", 0.3188, 0.6007, 0.5728], ["O", 0.8027, 0.8901, 0.8597], ["Nb", 0.6442, 0.0827, 0.6018], ["O", 0.0056, 0.741, 0.8125], ["O", 0.4386, 0.4832, 0.5379], ["O", 0.5804, 0.5212, 0.4499], ["O", 0.7643, 0.0267, 0.796], ["O", 0.6577, 0.1976, 0.549], ["O", 0.0446, 0.9738, 0.8284], ["O", 0.7691, 0.7417, 0.7827], ["Sn", 0.7865, 0.7792, 0.7207], ["Sn", 0.3715, 0.0935, 0.6693], ["O", 0.5453, 0.9646, 0.7994], ["O", 0.1278, 0.2769, 0.8416], ["O", 0.2437, 0.7155, 0.8842], ["O", 0.5217, 0.51, 0.9316], ["N", 0.3582, 0.4958, 0.6267], ["O", 0.9189, 0.6832, 0.6888], ["O", 0.9219, 0.8193, 0.9724], ["O", 0.6342, 0.6307, 0.9918], ["N", 0.9843, 0.2298, 0.5764], ["N", 0.7413, 0.6707, 0.9033], ["Sn", 0.381, 0.2623, 0.7502], ["Nb", 0.9325, 0.2416, 0.6362], ["N", 0.5679, 0.3919, 0.6044], ["O", 0.7979, 0.4767, 0.742], ["Nb", 0.5718, 0.6632, 0.9139], ["O", 0.1308, 0.6815, 0.9769], ["O", 0.2695, 0.8794, 0.8167], ["Nb", 0.8093, 0.6167, 0.5767], ["O", 0.6936, 0.1615, 0.8697], ["O", 0.2182, 0.6328, 0.806], ["Sn", 0.1531, 0.1109, 0.574], ["Sn", 0.9413, 0.0639, 0.716], ["O", 0.5081, 0.6558, 0.8614], ["Nb", 0.3227, 0.7456, 0.6536], ["O", 0.9677, 0.5389, 0.937], ["N", 0.1166, 0.7836, 0.5146], ["Sn", 0.5474, 0.8138, 0.5778], ["O", 0.7177, 0.4733, 0.5296], ["Nb", 0.5416, 0.5223, 0.643], ["O", 0.2148, 0.2749, 0.4626], ["O", 0.9493, 0.2736, 0.9503], ["O", 0.3815, 0.3911, 0.4274], ["N", 0.005, 0.1106, 0.6603], ["Sn", 0.3779, 0.9709, 0.7759], ["Sn", 0.1049, 0.1324, 0.8061], ["O", 0.6701, 0.9299, 0.72], ["Sn", 0.8293, 0.5298, 0.6806], ["N", 0.4715, 0.6032, 0.7719], ["O", 0.913, 0.3612, 0.686], ["Nb", 0.1497, 0.7843, 0.8417], ["N", 0.1937, 0.5038, 0.531], ["O", 0.8281, 0.3015, 0.806], ["Sn", 0.8923, 0.8853, 0.801], ["Nb", 0.1581, 0.4409, 0.8244], ["N", 0.0825, 0.4019, 0.6246], ["Nb", 0.4894, 0.9725, 0.9433], ["N", 0.5127, 0.1206, 0.6309], ["O", 0.0759, 0.5248, 0.8653], ["O", 0.3125, 0.4627, 0.8668], ["N", 0.2891, 0.2494, 0.6957], ["N", 0.6644, 0.6394, 0.6996], ["O", 0.1974, 0.276, 0.5485], ["Nb", 0.6461, 0.0711, 0.7498], ["Sn", 0.073, 0.6089, 0.4974], ["O", 0.7502, 0.6807, 0.4561], ["Sn", 0.8521, 0.8173, 0.9166], ["O", 0.0504, 0.9613, 0.5776], ["N", 0.5781, 0.0834, 0.9805], ["Nb", 0.0595, 0.389, 0.5686], ["N", 0.5085, 0.7961, 0.9542], ["N", 0.4629, 0.0905, 0.731], ["N", 0.4633, 0.2663, 0.5133], ["O", 0.7472, 0.4365, 0.967], ["O", 0.3419, 0.8421, 0.7359], ["O", 0.7745, 0.1634, 0.7246], ["Sn", 0.3089, 0.362, 0.5081], ["Nb", 0.612, 0.5304, 0.745], ["Sn", 0.4016, 0.3836, 0.9148], ["O", 0.7723, 0.1819, 0.628], ["O", 0.7402, 0.9496, 0.9446], ["O", 0.3851, 0.3686, 0.9881], ["O", 0.5233, 0.3628, 0.8625], ["N", 0.1276, 0.122, 0.9761], ["N", 0.388, 0.7614, 0.543], ["Nb", 0.6792, 0.297, 0.8343], ["O", 0.5617, 0.9831, 0.5489], ["Nb", 0.2765, 0.857, 0.5099], ["O", 0.7896, 0.3965, 0.8787], ["Sn", 0.8162, 0.5975, 0.831], ["O", 0.4532, 0.9832, 0.4668], ["Nb", 0.8664, 0.4099, 0.9281], ["Sn", 0.9134, 0.3355, 0.7531], ["Sn", 0.0405, 0.8304, 0.6305], ["O", 0.6675, 0.913, 0.6129], ["O", 0.2583, 0.0156, 0.532], ["O", 0.3184, 0.9218, 0.6556], ["N", 0.2078, 0.7175, 0.6123], ["Sn", 0.655, 0.9975, 0.848], ["O", 0.257, 0.1708, 0.6204], ["N", 0.534, 0.3698, 0.7277], ["O", 0.0231, 0.7746, 0.8938], ["Sn", 0.2545, 0.3516, 0.6459], ["N", 0.9309, 0.8957, 0.7382], ["O", 0.6796, 0.7069, 0.5544], ["O", 0.8734, 0.8693, 0.4263], ["Nb", 0.7537, 0.4983, 0.4723], ["O", 0.3007, 0.8038, 0.4526], ["O", 0.2467, 0.4881, 0.9452], ["N", 0.7608, 0.3442, 0.4505], ["N", 0.6263, 0.1214, 0.4423], ["Sn", 0.5466, 0.1063, 0.5036], ["O", 0.2825, 0.1273, 0.7881]]}, "structure_after_r2scan": {"lattice_angstrom": [[10.88, 0.0, 0.0], [0.0, 10.88, 0.0], [0.0, 0.0, 32.623]], "sites_fractional": [["Si", 0.9834, 0.9759, 0.4227], ["Si", 0.2703, 0.2912, 0.4189], ["Si", 0.0182, 0.533, 0.4176], ["Si", 0.2381, 0.73, 0.4153], ["Si", 0.516, 0.0202, 0.4232], ["Si", 0.7201, 0.2313, 0.4213], ["Si", 0.4977, 0.4799, 0.414], ["Si", 0.7776, 0.7619, 0.4168], ["Si", 0.1205, 0.3808, 0.3763], ["Si", 0.3725, 0.1286, 0.38], ["Si", 0.1249, 0.8765, 0.3755], ["Si", 0.3824, 0.6245, 0.3738], ["Si", 0.6244, 0.3625, 0.3711], ["Si", 0.8745, 0.1255, 0.3798], ["Si", 0.6227, 0.8743, 0.38], ["Si", 0.8782, 0.6271, 0.3715], ["Si", 0.9981, 0.249, 0.3356], ["Si", 0.2513, 0.003, 0.3354], ["Si", 0.0032, 0.7536, 0.3326], ["Si", 0.2502, 0.5006, 0.3341], ["Si", 0.4932, 0.2433, 0.333], ["Si", 0.7495, 0.9999, 0.3366], ["Si", 0.5038, 0.7538, 0.3342], ["Si", 0.7497, 0.4973, 0.3333], ["Si", 0.125, 0.125, 0.2918], ["Si", 0.375, 0.375, 0.2918], ["Si", 0.125, 0.625, 0.2918], ["Si", 0.375, 0.875, 0.2918], ["Si", 0.625, 0.125, 0.2918], ["Si", 0.875, 0.375, 0.2918], ["Si", 0.625, 0.625, 0.2918], ["Si", 0.875, 0.875, 0.2918], ["Si", 0.0, 0.0, 0.2501], ["Si", 0.25, 0.25, 0.2501], ["Si", 0.0, 0.5, 0.2501], ["Si", 0.25, 0.75, 0.2501], ["Si", 0.5, 0.0, 0.2501], ["Si", 0.75, 0.25, 0.2501], ["Si", 0.5, 0.5, 0.2501], ["Si", 0.75, 0.75, 0.2501], ["Si", 0.125, 0.375, 0.2084], ["Si", 0.375, 0.125, 0.2084], ["Si", 0.125, 0.875, 0.2084], ["Si", 0.375, 0.625, 0.2084], ["Si", 0.625, 0.375, 0.2084], ["Si", 0.875, 0.125, 0.2084], ["Si", 0.625, 0.875, 0.2084], ["Si", 0.875, 0.625, 0.2084], ["Si", 0.0, 0.25, 0.1667], ["Si", 0.25, 0.0, 0.1667], ["Si", 0.0, 0.75, 0.1667], ["Si", 0.25, 0.5, 0.1667], ["Si", 0.5, 0.25, 0.1667], ["Si", 0.75, 0.0, 0.1667], ["Si", 0.5, 0.75, 0.1667], ["Si", 0.75, 0.5, 0.1667], ["Si", 0.125, 0.125, 0.1251], ["Si", 0.375, 0.375, 0.1251], ["Si", 0.125, 0.625, 0.1251], ["Si", 0.375, 0.875, 0.1251], ["Si", 0.625, 0.125, 0.1251], ["Si", 0.875, 0.375, 0.1251], ["Si", 0.625, 0.625, 0.1251], ["Si", 0.875, 0.875, 0.1251], ["Si", 0.9982, 0.0018, 0.0818], ["Si", 0.2442, 0.2542, 0.0827], ["Si", 0.0037, 0.4954, 0.0829], ["Si", 0.2528, 0.7501, 0.0825], ["Si", 0.4994, 0.0006, 0.0842], ["Si", 0.7507, 0.248, 0.0819], ["Si", 0.4973, 0.4976, 0.0826], ["Si", 0.7545, 0.7492, 0.0847], ["Si", 0.1191, 0.3711, 0.0368], ["Si", 0.377, 0.1316, 0.0449], ["Si", 0.1361, 0.8849, 0.0424], ["Si", 0.3733, 0.6238, 0.0391], ["Si", 0.6145, 0.3622, 0.0413], ["Si", 0.8688, 0.1208, 0.0374], ["Si", 0.6323, 0.8803, 0.0449], ["Si", 0.8829, 0.6258, 0.044], ["Si", 0.018, 0.214, 0.9946], ["Si", 0.2426, 0.0314, 0.9984], ["Si", 0.0157, 0.7514, 0.0037], ["Si", 0.2793, 0.4677, 0.9982], ["Si", 0.4876, 0.2415, 0.9925], ["Si", 0.716, 0.0175, 0.9953], ["Si", 0.531, 0.7352, 0.0053], ["Si", 0.7261, 0.5188, 0.0096], ["N", 0.1384, 0.6241, 0.4335], ["N", 0.0337, 0.2161, 0.7506], ["Sn", 0.4691, 0.5257, 0.8257], ["Sn", 0.9665, 0.9105, 0.5214], ["O", 0.459, 0.2465, 0.941], ["O", 0.035, 0.0098, 0.467], ["O", 0.9242, 0.7421, 0.5942], ["N", 0.946, 0.5174, 0.4645], ["Sn", 0.3317, 0.7013, 0.7532], ["O", 0.6547, 0.4961, 0.8076], ["O", 0.9574, 0.5324, 0.5508], ["Sn", 0.136, 0.6241, 0.9221], ["O", 0.53, 0.9665, 0.8898], ["O", 0.3367, 0.4169, 0.7895], ["N", 0.5494, 0.4553, 0.6936], ["N", 0.4906, 0.7001, 0.62], ["O", 0.3394, 0.9903, 0.9617], ["N", 0.7496, 0.5496, 0.623], ["O", 0.297, 0.6532, 0.6973], ["O", 0.0629, 0.4674, 0.778], ["Nb", 0.586, 0.371, 0.5479], ["O", 0.5832, 0.235, 0.7908], ["Sn", 0.3257, 0.6099, 0.5703], ["O", 0.8153, 0.9187, 0.8648], ["Nb", 0.6511, 0.0901, 0.6013], ["O", 0.0222, 0.782, 0.8196], ["O", 0.4463, 0.4884, 0.5377], ["O", 0.5825, 0.5194, 0.4516], ["O", 0.7624, 0.0437, 0.7979], ["O", 0.6626, 0.2019, 0.5476], ["O", 0.0307, 0.0364, 0.832], ["O", 0.7904, 0.7712, 0.7897], ["Sn", 0.8109, 0.7965, 0.7265], ["Sn", 0.3821, 0.0998, 0.6713], ["O", 0.5432, 0.9798, 0.8029], ["O", 0.1316, 0.3143, 0.8422], ["O", 0.2618, 0.7282, 0.8947], ["O", 0.5306, 0.5199, 0.9336], ["N", 0.3594, 0.5002, 0.6247], ["O", 0.9375, 0.7034, 0.69], ["O", 0.9238, 0.8313, 0.9753], ["O", 0.6404, 0.6348, 0.9948], ["N", 0.9961, 0.2394, 0.576], ["N", 0.7493, 0.6854, 0.9025], ["Sn", 0.4058, 0.2784, 0.7508], ["Nb", 0.936, 0.2588, 0.6351], ["N", 0.5715, 0.3798, 0.6036], ["O", 0.8144, 0.5104, 0.7438], ["Nb", 0.5797, 0.6733, 0.9142], ["O", 0.1193, 0.6675, 0.981], ["O", 0.2717, 0.9052, 0.8294], ["Nb", 0.8164, 0.6253, 0.5762], ["O", 0.687, 0.1784, 0.8683], ["O", 0.2445, 0.6549, 0.8051], ["Sn", 0.1605, 0.1194, 0.5734], ["Sn", 0.9469, 0.0866, 0.7161], ["O", 0.5117, 0.6704, 0.8628], ["Nb", 0.3391, 0.7514, 0.6495], ["O", 0.9978, 0.5042, 0.9293], ["N", 0.1285, 0.7907, 0.5144], ["Sn", 0.5585, 0.8195, 0.5747], ["O", 0.7249, 0.4797, 0.5306], ["Nb", 0.5418, 0.5158, 0.6378], ["O", 0.2155, 0.2758, 0.4646], ["O", 0.9413, 0.2533, 0.9525], ["O", 0.3812, 0.3934, 0.429], ["N", 0.0133, 0.1365, 0.6616], ["Sn", 0.3718, 0.9949, 0.7836], ["Sn", 0.106, 0.1737, 0.805], ["O", 0.6761, 0.9337, 0.724], ["Sn", 0.8347, 0.5587, 0.6789], ["N", 0.4896, 0.6308, 0.7727], ["O", 0.9069, 0.3837, 0.6849], ["Nb", 0.1745, 0.7768, 0.8468], ["N", 0.1997, 0.511, 0.5302], ["O", 0.8305, 0.3149, 0.8016], ["Sn", 0.9095, 0.9214, 0.8057], ["Nb", 0.1745, 0.4692, 0.821], ["N", 0.0864, 0.4147, 0.6256], ["Nb", 0.5061, 0.9718, 0.9456], ["N", 0.5219, 0.1227, 0.6325], ["O", 0.1019, 0.5735, 0.8599], ["O", 0.3233, 0.4835, 0.8658], ["N", 0.3084, 0.2628, 0.6966], ["N", 0.6869, 0.6691, 0.7038], ["O", 0.2141, 0.2878, 0.5527], ["Nb", 0.6481, 0.0771, 0.7503], ["Sn", 0.0791, 0.6168, 0.4966], ["O", 0.7509, 0.6832, 0.457], ["Sn", 0.8602, 0.8282, 0.9183], ["O", 0.0535, 0.9717, 0.5767], ["N", 0.5806, 0.0982, 0.9831], ["Nb", 0.0695, 0.3999, 0.5691], ["N", 0.5116, 0.7957, 0.9564], ["N", 0.4641, 0.0957, 0.7338], ["N", 0.467, 0.2703, 0.5126], ["O", 0.7671, 0.4512, 0.9671], ["O", 0.304, 0.8749, 0.7457], ["O", 0.7737, 0.1676, 0.7242], ["Sn", 0.3141, 0.3678, 0.508], ["Nb", 0.6252, 0.5513, 0.7439], ["Sn", 0.4136, 0.399, 0.9113], ["O", 0.7791, 0.1896, 0.627], ["O", 0.7304, 0.9528, 0.9491], ["O", 0.3881, 0.366, 0.0001], ["O", 0.5313, 0.3803, 0.8614], ["N", 0.1319, 0.1216, 0.9832], ["N", 0.3958, 0.7701, 0.5405], ["Nb", 0.6842, 0.3123, 0.8311], ["O", 0.5646, 0.9904, 0.5488], ["Nb", 0.2876, 0.8673, 0.5076], ["O", 0.7955, 0.3942, 0.8785], ["Sn", 0.8326, 0.6222, 0.8317], ["O", 0.4514, 0.9855, 0.4679], ["Nb", 0.874, 0.3954, 0.9273], ["Sn", 0.9234, 0.3659, 0.7506], ["Sn", 0.0523, 0.8396, 0.6291], ["O", 0.6767, 0.9206, 0.611], ["O", 0.2657, 0.0235, 0.5322], ["O", 0.3405, 0.9213, 0.6599], ["N", 0.2149, 0.7274, 0.611], ["Sn", 0.6603, 0.0105, 0.8495], ["O", 0.2597, 0.1687, 0.623], ["N", 0.5568, 0.3848, 0.7268], ["O", 0.0336, 0.7778, 0.9001], ["Sn", 0.2578, 0.3537, 0.6456], ["N", 0.9449, 0.9224, 0.7426], ["O", 0.693, 0.7178, 0.5511], ["O", 0.877, 0.87, 0.4274], ["Nb", 0.7588, 0.5009, 0.4731], ["O", 0.3074, 0.8034, 0.4512], ["O", 0.263, 0.4871, 0.9471], ["N", 0.7632, 0.3427, 0.4537], ["N", 0.6265, 0.1207, 0.4424], ["Sn", 0.5496, 0.1109, 0.5033], ["O", 0.2867, 0.1558, 0.7919]]}, "definitions": "The barrier for holes is the channel's valence edge less the insulator's, and that for electrons is the insulator's conduction edge less the channel's. By our own rule, the glass's valence edge passes over one filled level for every 20 anions, which in oxides usually puts it 0.2 to 0.7 eV under the highest, and with nitrogen can put it further. Its conduction edge passes over up to as many empty levels that are spread over fewer than ten atoms.", "notes_on_the_results": {"why_null": "Most of this design's stacks have no gap, so charge can cross their interfaces and pin the line-up. The mean barriers are left null, as are those of each stack with no gap."}, "run_times": ["r²SCAN and HSE06 on the channel's crystal in our DFT code (8 atoms): 26 s on 16 vCPUs (Intel Xeon).", "melt, quench and vibrations of the glass with PET-MAD, 6 runs (108 atoms): 4,852 to 5,040 s each on 4 vCPUs (AMD EPYC).", "r²SCAN relaxation of the glass in our DFT code, 5 runs (108 atoms): 619 to 843 s each on 16 vCPUs (AMD EPYC, Intel Xeon).", "levels of the glass in our DFT code, once with HSE06 and twice with dielectric-dependent PBE0, 5 runs (108 atoms): 309 to 1,122 s each on 16 vCPUs (AMD EPYC, Intel Xeon).", "r²SCAN relaxation of the glass in our DFT code, with no result: 568 s on 16 vCPUs (AMD EPYC).", "melt and quench of the insulator on the channel with PET-MAD, 10 runs (224 atoms): 521 to 1,847 s each on 16 vCPUs (AMD EPYC, Intel Xeon).", "r²SCAN relaxation of the stack in our DFT code, 10 runs (224 atoms): 160 to 383 s each on 16 vCPUs (AMD EPYC, Intel Xeon)."]}